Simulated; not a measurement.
{"formula": "C10H12La2O16", "space_group": "P2_1/c", "property": "self-trapping of a carrier as a small polaron", "of": {"carrier": "electron"}, "method": {"name": "r²SCAN+rVV10 supercell at one k-point, searched from several distortions in PBEsol, with the carrier's self-interaction avoided by taking its energy from an orbital of the distorted, neutral cell and its forces from a run with a twentieth of it, and corrected for the cell's size", "program": "VASP 6.6.1, with our DFT code for the permittivities, and pydefect 0.10.1 for the correction", "known_error": "In 34 cases in oxides and halides, of which only three were free holes, it agreed with measurement on whether a carrier traps itself."}, "notes": ["The supercell has 240 atoms, and its images lie 10.9 Å apart. In that cell, at one mean-value k-point, away from Γ, VASP relaxed two starting distortions with PBEsol, and then with r²SCAN+rVV10 the lowest that stayed localised. In r²SCAN+rVV10, at that k-point, the undistorted cell's lowest empty orbital is 56% on O, 38% on C and 6% on La, counting only what lies within spheres about the atoms, which would miss much of it if it is s-like. The electron's level is the energy of the lowest empty orbital of the distorted, neutral cell.", "The remaining notes are on the crystal's structure and ground state.", "The gap in r²SCAN+rVV10 is typically 20 to 30% too narrow, by our tests."], "structure": {"cell": {"a": 6.924, "b": 17.333, "c": 6.827, "beta": 104.97}, "sites": [["La", "4e", 0.2351, 0.0817, 0.4212], ["H", "4e", -0.0012, 0.1904, 0.8073], ["H", "4e", 0.0622, 0.6998, 0.4581], ["H", "4e", 0.2951, 0.7168, 0.0109], ["H", "4e", 0.3613, 0.0982, 0.9194], ["H", "4e", 0.332, 0.6794, 0.2581], ["H", "4e", 0.4795, 0.5499, 0.6558], ["C", "4e", 0.0237, 0.2258, 0.9455], ["C", "4e", 0.0963, 0.5221, 0.4962], ["C", "4e", 0.2449, 0.2232, 0.0528], ["C", "4e", 0.2342, 0.5966, 0.0219], ["C", "4e", 0.2334, 0.6772, 0.1048], ["O", "4e", 0.0328, 0.6964, 0.1002], ["O", "4e", 0.0703, 0.5649, 0.9361], ["O", "4e", 0.083, 0.5703, 0.3577], ["O", "4e", 0.2519, 0.506, 0.6318], ["O", "4e", 0.309, 0.1588, 0.1301], ["O", "4e", 0.3471, 0.2173, 0.555], ["O", "4e", 0.3862, 0.0731, 0.8007], ["O", "4e", 0.3986, 0.5628, 0.0399]], "relaxed_in": "r²SCAN+rVV10", "starting_structure": "a measured one from the Crystallography Open Database"}, "values": {"trapping_energy_eV": null}, "ground_state": {"method": "r²SCAN+rVV10", "program": "our DFT code", "energy_above_hull_meV_per_atom": 126, "magnetic_order": "none"}, "notes_on_the_results": {"notes": ["Self-trapping energy: not settled, since not every starting structure's relaxation finished, and one that didn't might have led to the lowest state.", "In the lowest localised structure that was reached in r²SCAN+rVV10, by a relaxation that didn't finish, the electron gains 1.27 eV over a free one at the conduction-band bottom, and its level lies 2.49 eV below that edge. That energy includes anything that the crystal would gain by the same distortion without the electron. These numbers, and the structure below, are only for information and may be wrong.", "19% of its orbital is on one C, with 19% on another C and 58% in all on four O nearby. The first C's 2 bonds to O, of 1.26 Å, lengthen by 0.05 Å, and its bond to C, of 1.55 Å, shortens by 0.12 Å. Farther out, two H at 2.63 to 4.04 Å move most, by 0.13 Å.", "These energies already include pydefect's correction for the cell's small size, mostly for the ions' polarisation beyond it. It lowers the electron's energy by 0.28 eV and deepens its level by 0.56 eV, but those parts depend on the supercell. The correction uses a high-frequency permittivity of 2.5 to 2.9 by axis, and a static permittivity of 5.5 to 6.7 by axis."]}, "run_times": {"this_property": ["Our DFT code, r²SCAN single point, 2 runs (80 atoms): 10 s (12 k-points) and 21 s (60 k-points) on 16 vCPUs (AMD EPYC).", "Our DFT code, r²SCAN single point with band energies, 2 runs (80 atoms, 12 k-points): 16 s (bands at 12 k-points) and 27 s (bands at 42 k-points) on 16 vCPUs (AMD EPYC).", "Our DFT code, r²SCAN DFPT Γ-point phonons, permittivity and Born charges with their ground state (80 atoms, 12 k-points, further k-points of its own for the field's response): 5.2 min on 16 vCPUs (AMD EPYC).", "pydefect, finite-size charge corrections, 3 runs: 7 to 11 s each on 4 vCPUs, summing to 25 s."]}}